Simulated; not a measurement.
{"formula": "GaNbF6", "space_group": "R-3", "property": "refractive index and optical absorption", "method": {"name": "r²SCAN by independent particles, moved to HSE06's gap, without excitons, local fields, phonons or spin–orbit coupling", "program": "dft", "known_error": "In our tests on 54 crystals with direct gaps over 1.2 eV, it missed the refractive index measured below the gap by 3% on average, while Abbe numbers were about a quarter too high, and absorption near the edge was often only half the measured."}, "notes": ["The onsets share the error of HSE06's gap. We have no test on such crystals, and in our tests on other compounds of early transition metals HSE06 was usually wider than the measured gap, mostly an edge of absorption, by 0.4 to 1.0 eV.", "Coordinates of k are in the reciprocal axes of the conventional cell.", "The remaining notes are on the crystal's structure and ground state.", "The gap of a halide in r²SCAN is typically 25 to 35% too narrow, by our tests."], "values": {"refractive_index_at_long_wavelengths": 1.64, "electronic_permittivity": 2.68, "refractive_index_at_589_nm": 1.67, "refractive_index_at_589_nm_by_polarisation": {"across c": 1.66, "along c": 1.7}, "birefringence_at_long_wavelengths": 0.027, "birefringence_at_589_nm": 0.031, "abbe_number": 24, "onset_of_direct_absorption_at_1_per_μm_eV": 4.26, "onset_above_band_gap_eV": 0.0, "onset_of_direct_absorption_at_10_per_μm_eV": 4.38, "direct_absorption_at_589_nm_per_μm": 0, "efficiency_of_an_ideal_solar_cell_0.5_μm_thick_by_direct_absorption_percent": 0.0}, "structure": {"cell": {"a": 5.301, "c": 17.338}, "sites": [["Ga", "3a", 0, 0, 0], ["Nb", "3b", 0, 0, 0.5], ["F", "18f", -0.0034, 0.2902, 0.5643]], "relaxed_in": "r²SCAN", "starting_structure": "a calculated one, made by putting other elements into a structure from the Materials Project or the Crystallography Open Database and relaxing it with the learned potential PET-OMat"}, "ground_state": {"method": "r²SCAN", "program": "dft", "energy_above_hull_meV_per_atom": 74, "magnetic_order": "none"}, "notes_on_the_results": {"notes": ["Every transition is moved up by 0.76 eV, which makes the least direct gap 4.26 eV, as in HSE06. That is also its band gap.", "The transition across r²SCAN's least direct gap, at the zone-boundary point k = (0.5, 0, 0.5), is weak: its Kane energy 2|p|²/m is 0.46 eV, as a mean over polarisations (0.23 across c and 0.92 along c). The first transition at that point whose mean Kane energy is 1 eV or more lies 1.87 eV higher.", "The polarisations' onsets lie close together: their spread, from where one reaches 1 per μm to where all do, is 0.01 eV.", "Up to 11 eV, the mean ε₂, smoothed, has peaks of 2.8 at 4.6 eV and 9.5 at 7.7 eV."]}, "run_times": {"this_property": ["HSE06 single point with band energies (8 atoms, 50 k-points, bands at 4 k-points): 10 s on 16 vCPUs (AMD EPYC).", "r²SCAN single point with independent-particle optics, 2 runs (8 atoms, 128 k-points): 6 s (1 k-point for the optics, 20 empty bands) and 2.5 min (34 empty bands) on 4 vCPUs (AMD EPYC).", "Together these used 13 vCPU-minutes."]}}